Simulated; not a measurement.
{"step": "CH2CN* + O* → CHCN* + OH*", "face": "Cu(111)", "about": "Part of a network of reactions for the thermal atomic layer deposition of Cu on itself. The slab was cut from the crystal at rev-vdW-DF2's lattice (a = 3.608 Å), and is 6.2 Å thick, with its lowest 50% of atoms held. In rev-vdW-DF2's tests of this slab with Cl, CO and an adatom, a finer k-mesh than the energies' moved an energy of adsorption by up to 0.02 eV (1.4%), a wider cell (where the site was the same) by 0.03 eV (2.2%), and more held layers by 0.04 eV (3.0%), where the percentages are of those energies' mean size.", "method": "Plane-wave PAW DFT in our DFT code. rev-vdW-DF2 made the structures and vibrations, from starts that learned potentials proposed, and r²SCAN+rVV10, optB88-vdW and RPBE are single points on those structures. optB88-vdW is close kin to rev-vdW-DF2, so their agreement shows little, and RPBE has no dispersion, so it binds large fragments too weakly. A star marks what is adsorbed. Each fragment is alone in its cell on a clean face, where a film that grows is crowded and rough. Energies are electronic, with no zero-point energy unless they say so. The slab is Cu64, with its lowest 32 atoms held, in a cell of 0.90 nm² by 22.5 Å, with a dipole correction. Its k-mesh is 2×2 shifted for structures and 4×4 shifted for energies, which are extrapolated from a Gaussian smearing of 0.2 eV. Each energy had a search for lower electronic states. rev-vdW-DF2's also tested for a magnet, and the other methods have spin only where it found one. Wavenumbers are with the slab held still, so by the reduced mass the stretch of a bond to one of its atoms is too low, by up to about half where that atom is much the lighter. Reactants and products are each at their lowest found, and apart, from runs that aren't among those timed here. Atoms count as bonded within 1.22 times the sum of their covalent radii plus 0.1 Å, and hollows of different stacking aren't told apart.", "search": "The learned potential PET-MAD began 18 scans and 40 guesses with the bonds half made, and refined the lowest, which it also tried at 24 other places. Another learned potential climbed from 32 copies of the lowest tops. DFT tried 3 of the lowest paths, and a lower one may exist. Moves between sites and conformers are taken to be faster than the step. One calculator jumped between all these structures, which is the likely cause of any warning on its trajectory's energy.", "known_errors": ["Against 15 barriers of small molecules on Ru, Rh, Ir and NiAl, derived from measurements (three are those of functionals that match molecular beams, one of them RPBE), the mean absolute error was 0.41 eV (46% of the mean size) in rev-vdW-DF2, 0.50 (55%) in r²SCAN+rVV10, 0.35 (39%) in optB88-vdW and 0.16 (18%) in RPBE. On average rev-vdW-DF2 put the 7 from the gas 0.56 eV (77%) too low, the 5 splittings on the surface 0.29 eV (31%) too low and the 3 recombinations 0.28 eV (22%) too high. In rev-vdW-DF2, 29 differences between them of over 0.2 eV (0.87 on average) were 58% off, and 86% had the right sign. So rev-vdW-DF2 missed our pass mark (0.2 eV and 25%, with differences under 50% off and 85% right in sign). RPBE met it. Trends between faces are barely tested. No measured case had a halogen, a precursor or a large ligand, or was on Mo or a silicide.", "A random 162 steps were searched again on PET-MAD alone, about three times as hard and from another seed. In rev-vdW-DF2 its top was over 0.1 eV lower (about 14% of a typical barrier) in 24, and that much higher in 11. Only 10 of the lower ones were converged saddles that lead to the products, and those were at most 0.5 eV lower.", "As a test of the program alone, VASP made r²SCAN+rVV10 single points on the same structures for 1099 steps of smaller fragments without spin. Its barriers differed from our DFT code's by a mean 0.004 eV (0.6% of their mean size), and by at most 0.03."], "outcome": "The top is a saddle that was converged on DFT's forces, with a negative curvature along its mode. DFT relaxations from its two sides gave the structures before and after it. Those could stop at 0.05 eV/Å, so either may be a shelf and no true minimum.", "top_above_the_reactants_eV": {"rev-vdW-DF2": 0.79, "r²SCAN+rVV10": 0.76, "optB88-vdW": 0.9, "RPBE": 0.96, "range": "0.20 eV, 23% of their mean size (0.14 eV without RPBE)"}, "reaction_energy_eV": {"rev-vdW-DF2": 0.01, "r²SCAN+rVV10": -0.18, "optB88-vdW": 0.12, "RPBE": 0.25, "range": "0.43 eV, 307% of their mean size (0.30 eV without RPBE)", "signs": "differ"}, "rates": {"about": "By transition-state theory, at kT/h over the highest in free energy of the top and the two sides, with no tunnelling, diffusion or count of equivalent paths. Where two fragments meet, a constant is per site, and is to be multiplied by both coverages. The adsorbate's atoms vibrate harmonically on a rigid slab, with imaginary modes and those under 50 cm⁻¹ raised to that, which understates the entropy of what is loosely bound.", "°C": [200, 300, 400], "forward": {"rev-vdW-DF2_zero_point_change_to_the_top_eV": -0.16, "rev-vdW-DF2_prefactor_over_the_top_at_300_°C_per_s": "2.7e+12", "log10_rate_constant_per_s": {"rev-vdW-DF2": [5.6, 6.8, 7.7], "r²SCAN+rVV10": [6.0, 7.2, 8.0], "optB88-vdW": [4.5, 5.9, 6.9], "RPBE": [3.8, 5.4, 6.5], "range": [2.2, 1.8, 1.5], "range_without_RPBE": [1.5, 1.3, 1.1]}}, "backward": {"rev-vdW-DF2_zero_point_change_to_the_top_eV": -0.11, "rev-vdW-DF2_prefactor_over_the_top_at_300_°C_per_s": "6.5e+12", "log10_rate_constant_per_s": {"rev-vdW-DF2": [5.6, 6.9, 7.7], "r²SCAN+rVV10": [4.0, 5.5, 6.6], "optB88-vdW": [5.7, 6.9, 7.8], "RPBE": [6.4, 7.5, 8.3], "range": [2.4, 2.0, 1.7], "range_without_RPBE": [1.7, 1.4, 1.2]}}}, "in_rev-vdW-DF2": {"apart": {"CH2CN*": "C to 1 Cu; N to 1 Cu", "O*": "O to 3 Cu", "CHCN*": "C to 3 Cu; C to 1 Cu; N to 2 Cu", "OH*": "O to 3 Cu"}, "along_the_path": {"before": {"eV_against_the_top_on_the_structures_mesh": -0.84, "parting_C1–H2_Å": 1.1, "forming_H2–O6_Å": 3.02, "bonded": "C to 1 Cu; N to 1 Cu; O to 3 Cu"}, "top": {"eV_against_the_top_on_the_structures_mesh": 0.0, "parting_C1–H2_Å": 1.39, "forming_H2–O6_Å": 1.26, "bonded": "C to 1 Cu (×2); N to 2 Cu; O to 3 Cu"}, "after": {"eV_against_the_top_on_the_structures_mesh": -0.62, "parting_C1–H2_Å": 3.0, "forming_H2–O6_Å": 0.98, "bonded": "C to 2 Cu; C to 1 Cu; N to 2 Cu; O to 2 Cu"}}, "at_the_top": {"bonds_to_the_slab_Å": {"C1–Cu(s)": [2.16], "C4–Cu(s)": [2.26], "N5–Cu(s)": [2.03, 2.25], "O6–Cu(s)": [1.92, 1.94, 2.18]}, "own_bonds_Å": {"C1–H2": 1.39, "C1–H3": 1.09, "C1–C4": 1.37, "C4–N5": 1.22}, "bader_charge_e": -1.42, "bader_charges_e": {"C1": -0.27, "H2": 0.43, "H3": 0.08, "C4": 0.57, "N5": -1.2, "O6": -1.02}, "work_function_eV": {"clean": 5.02, "with_it": 5.03}, "d_band_centre_of_the_bonded_atoms_when_clean_eV": -2.44, "largest_move_of_a_slab_atom_Å": 0.14, "wavenumbers_cm-1": "1409i 95 120 153 251 263 333 369 450 476 557 657 982 1057 1196 1309 1860 3064", "structure_Å": "C1 0.00 0.00 1.90; H2 -0.25 1.37 1.84; H3 -0.64 -0.56 2.58; C4 1.35 -0.26 1.89; N5 2.55 -0.36 1.73; O6 -0.47 2.50 1.34; Cu(s) -0.58 0.81 -0.02; Cu(s) 0.66 -1.36 0.04; Cu(s) 3.33 -1.31 0.12; Cu(s) 2.16 0.96 -0.05; Cu(s) -1.85 3.12 0.13; Cu(s) 0.84 3.15 0.10"}}, "run_times": ["a search for a fragment's poses with the learned potential PET-MAD (69 atoms): 276 s on 16 vCPUs (AMD EPYC).", "a search for a step's saddles with the learned potential PET-MAD (70 atoms): 369 s on 16 vCPUs (AMD EPYC).", "rev-vdW-DF2 search for a saddle and its ends in our DFT code, with the learned potential PET-MAD choosing the steps (70 atoms): 651 s on 16 vCPUs (AMD EPYC).", "rev-vdW-DF2 relaxation of a slab in our DFT code (64 atoms): 33 s on 16 vCPUs (AMD EPYC).", "rev-vdW-DF2 single point on a slab in our DFT code, with a search for lower electronic states, 3 runs (64 to 70 atoms): 61 to 451 s each on 16 vCPUs (AMD EPYC, Intel Xeon).", "r²SCAN+rVV10 single point on a slab in our DFT code, with a search for lower electronic states, 2 runs (64 to 70 atoms): 156 to 235 s each on 16 vCPUs (AMD EPYC).", "optB88-vdW single point on a slab in our DFT code, with a search for lower electronic states, 2 runs (64 to 70 atoms): 51 to 80 s each on 16 vCPUs (AMD EPYC).", "RPBE single point on a slab in our DFT code, with a search for lower electronic states, 2 runs (64 to 70 atoms): 42 to 131 s each on 16 vCPUs (AMD EPYC, Intel Xeon).", "searches for saddles and their ends with a learned potential, and not DFT (70 atoms): 17 s on one shared H100.", "rev-vdW-DF2 force constants of an adsorbate by finite differences in our DFT code (70 atoms): 566 s on 16 vCPUs (AMD EPYC)."]}